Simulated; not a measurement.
{"formula": "C18H14Cl2N2O2", "space_group": "P-1", "property": "relaxed structure and formation energy", "method": {"name": "r²SCAN+rVV10", "program": "dft", "known_error": "On molecular and organic crystals with hydrogen in our tests, none with a Hubbard U, it put 14 formation energies 0.1 eV per atom below their measured enthalpies, and made volumes 5% too small, on average. Its competing phases and elements may have used any of our builds. Put on one zero, their energies agreed within 0.13 meV per atom in nine of ten, but about one magnetic run in fifty ended in another state."}, "notes": ["The hull is built from a list of measured and predicted phases of these elements, in the same method. Most of those were relaxed by a learned potential and then loosely by DFT, which in a few left the potential's cell as it was.", "The formation energy leaves out zero-point energy, which matters with so much hydrogen, and in our tests those of compounds rich in N–H bonds lay 0.06 to 0.19 eV per atom below their measured enthalpies.", "The cohesive energy is relative to free atoms, and not to free molecules.", "An organic compound can lie far above the hull and still keep, since its bonds change only over high barriers.", "The groups are judged by their atoms' distances, and leave out bonds to metals.", "A label such as C1 counts that element's sites, in the structure's order.", "The formation energy is relative to graphite, H₂ molecules, O₂ molecules, N₂ molecules and Cl₂ molecules.", "Our list of phases has no other structure of this formula, so none was compared.", "In a crystal of molecules, the gap in r²SCAN+rVV10 was typically 35 to 45% narrower than by G₀W₀ in our tests."], "caution": "Some of these results are doubtful; see the notes after them.", "values": {"formation_energy_eV_per_atom": -0.142, "energy_above_hull_meV_per_atom": 266, "cohesive_energy_eV_per_atom": 5.13, "band_gap_eV": 3.41, "gap_is_direct": false, "least_direct_gap_eV": 3.44, "density_g_per_cm3": 1.55, "volume_Å3_per_atom": 10.22, "magnetic_order": "none", "covalent_groups_of_non_metals_per_formula_unit": {"C18H12Cl2N2O": 1, "H2O": 1}, "dimensions_of_bonding": 0, "is_polar": false, "nearest_neighbours_Å": {"H–O": 0.98, "H–N": 1.04, "C–H": 1.08, "C–O": 1.23, "C–N": 1.32, "C–C": 1.38, "C–Cl": 1.73}, "neighbours": {"C1, C4 and C14": "3 C at 1.39 to 1.50 Å", "C2, C3, C5, C6, C8, C10, C12, C15, C16 and C18": "1 H at 1.08 to 1.09 Å and 2 C at 1.38 to 1.40 Å (C–C–C 118 to 122°)", "C7": "1 H at 1.08 Å, 1 N at 1.34 Å and 1 C at 1.38 Å (N–C–C 123°)", "C9": "2 C at 1.40 and 1.41 Å and 1 N at 1.41 Å", "C11": "2 C at 1.39 Å (121° apart) and 1 Cl at 1.74 Å", "C13": "1 N at 1.32 Å, 1 C at 1.39 Å (N–C–C 125°) and 1 Cl at 1.73 Å", "C17": "1 O at 1.23 Å, 1 N at 1.35 Å and 1 C at 1.50 Å", "H1, H3, H4, H5, H7, H8, H9, H11, H12, H13 and H14": "1 C at 1.08 to 1.09 Å", "H2": "1 N at 1.04 Å, facing 1 O at 1.78 Å (N–H···O 161°)", "H6": "1 O at 0.98 Å, facing 1 N at 1.92 Å (O–H···N 170°)", "H10": "1 O at 0.98 Å, facing 1 O at 1.74 Å (O–H···O 172°)", "O1": "2 H at 0.98 Å (105° apart)", "O2": "1 C at 1.23 Å", "N1": "1 H at 1.04 Å and 2 C at 1.35 and 1.41 Å (C–N–C 124°)", "N2": "2 C at 1.32 and 1.34 Å (118° apart)", "Cl1 and Cl2": "1 C at 1.73 to 1.74 Å"}, "lowest_mixture_of_other_formulas": [{"formula": "C", "share_of_atoms": 0.461}, {"formula": "NH4Cl", "space_group": "P-43m", "share_of_atoms": 0.316, "formation_energy_eV_per_atom": -0.706, "structure_is_from": "the Materials Project"}, {"formula": "H2O", "space_group": "R-3", "share_of_atoms": 0.158, "formation_energy_eV_per_atom": -1.067, "structure_is_from": "the Materials Project"}, {"formula": "CH4", "space_group": "I-43m", "share_of_atoms": 0.066, "formation_energy_eV_per_atom": -0.258, "structure_is_from": "the Materials Project"}], "energy_above_that_mixture_meV_per_atom": 266}, "structure": {"cell": {"a": 6.685, "b": 9.247, "c": 13.482, "alpha": 104.36, "beta": 101.68, "gamma": 97.42}, "sites": [["C", "2i", 0.0235, 0.259, 0.1677], ["C", "2i", 0.0378, 0.9912, 0.1319], ["C", "2i", 0.0674, 0.8903, 0.8427], ["C", "2i", 0.0945, 0.6158, 0.8172], ["C", "2i", 0.1192, 0.5399, 0.8955], ["C", "2i", 0.247, 0.7394, 0.3333], ["C", "2i", 0.2266, 0.8904, 0.3605], ["C", "2i", 0.2243, 0.2872, 0.153], ["C", "2i", 0.1857, 0.5707, 0.732], ["C", "2i", 0.2713, 0.6657, 0.4116], ["C", "2i", 0.2375, 0.0231, 0.1182], ["C", "2i", 0.2326, 0.4243, 0.8919], ["C", "2i", 0.2512, 0.8956, 0.5321], ["C", "2i", 0.27, 0.7434, 0.5142], ["C", "2i", 0.3329, 0.1703, 0.1287], ["C", "2i", 0.2897, 0.4479, 0.7253], ["C", "2i", 0.3147, 0.665, 0.5989], ["C", "2i", 0.3157, 0.3775, 0.8053], ["H", "2i", 0.0348, 0.1249, 0.878], ["H", "2i", 0.0338, 0.6871, 0.6295], ["H", "2i", 0.0539, 0.5794, 0.9623], ["H", "2i", 0.2444, 0.6814, 0.2526], ["H", "2i", 0.2085, 0.954, 0.3028], ["H", "2i", 0.1972, 0.1723, 0.4616], ["H", "2i", 0.2246, 0.9153, 0.8341], ["H", "2i", 0.2946, 0.5491, 0.3949], ["H", "2i", 0.2993, 0.4026, 0.1624], ["H", "2i", 0.3135, 0.3062, 0.4316], ["H", "2i", 0.2567, 0.372, 0.956], ["H", "2i", 0.3467, 0.4071, 0.656], ["H", "2i", 0.401, 0.2851, 0.7993], ["H", "2i", 0.4887, 0.1937, 0.1178], ["O", "2i", 0.1855, 0.272, 0.4509], ["O", "2i", 0.4823, 0.6219, 0.6149], ["N", "2i", 0.167, 0.6452, 0.6518], ["N", "2i", 0.2304, 0.9681, 0.4589], ["Cl", "2i", 0.2672, 0.0053, 0.659], ["Cl", "2i", 0.3692, 0.8742, 0.0859]], "relaxed_in": "r²SCAN+rVV10", "before_relaxation": {"source": "a measured one from the Crystallography Open Database", "space_group": "P-1", "cell": {"a": 6.936, "b": 9.42, "c": 13.62, "alpha": 104.22, "beta": 98.12, "gamma": 93.71}, "sites": [["C", "2i", 0.001, 0.2562, 0.1638], ["C", "2i", 0.0361, 0.9981, 0.1312], ["C", "2i", 0.0734, 0.8865, 0.8463], ["C", "2i", 0.1202, 0.6193, 0.8203], ["C", "2i", 0.1496, 0.5426, 0.8971], ["C", "2i", 0.1791, 0.7308, 0.3387], ["C", "2i", 0.1812, 0.8786, 0.3642], ["C", "2i", 0.1982, 0.2808, 0.1533], ["C", "2i", 0.2137, 0.5732, 0.7346], ["C", "2i", 0.2278, 0.6611, 0.4167], ["C", "2i", 0.2296, 0.0237, 0.1196], ["C", "2i", 0.2622, 0.4275, 0.8893], ["C", "2i", 0.2666, 0.8953, 0.5331], ["C", "2i", 0.2692, 0.7468, 0.5177], ["C", "2i", 0.3084, 0.1677, 0.1299], ["C", "2i", 0.3225, 0.4555, 0.726], ["C", "2i", 0.3314, 0.672, 0.6024], ["C", "2i", 0.3511, 0.3849, 0.8046], ["H", "2i", 0.0189, 0.0975, 0.8764], ["H", "2i", 0.0753, 0.676, 0.6392], ["H", "2i", 0.0904, 0.5713, 0.955], ["H", "2i", 0.1458, 0.6766, 0.2707], ["H", "2i", 0.152, 0.9244, 0.3115], ["H", "2i", 0.153, 0.158, 0.45], ["H", "2i", 0.2024, 0.9049, 0.8374], ["H", "2i", 0.2326, 0.5598, 0.4017], ["H", "2i", 0.254, 0.3767, 0.1627], ["H", "2i", 0.273, 0.291, 0.416], ["H", "2i", 0.2782, 0.3787, 0.9411], ["H", "2i", 0.3777, 0.4227, 0.6671], ["H", "2i", 0.4308, 0.3086, 0.7997], ["H", "2i", 0.4371, 0.1859, 0.1206], ["O", "2i", 0.1642, 0.2649, 0.4372], ["O", "2i", 0.4947, 0.6391, 0.618], ["N", "2i", 0.1877, 0.6466, 0.6547], ["N", "2i", 0.2227, 0.964, 0.4606], ["Cl", "2i", 0.3263, 0.0071, 0.6578], ["Cl", "2i", 0.3695, 0.8788, 0.0898]]}}, "measured": ["Measured at an unlisted temperature: a = 6.936 Å, b = 9.420 Å, c = 13.620 Å, α = 104.22°, β = 98.12° and γ = 93.71° (Li et al., CrystEngComm, 2019; COD 7233912). The relaxed volume is 8.6% smaller. In the measured cell, the relaxed fractional coordinates put the farthest atom 0.76 Å from its measured place. One C atom's nearest O in the measured crystal lies at 1.20 Å, and in the relaxed one those two lie 1.23 Å apart. One C atom's nearest C in the measured crystal lies at 1.36 Å, and in the relaxed one those two lie 1.39 Å apart. Either the calculation or the measurement may be at fault, since published coordinates are often much less sure than the cell."], "notes_on_the_results": {"notes": ["DFT reaches this structure both by itself and after a learned potential has taken the relaxation's first steps. No distortion of lower symmetry was looked for, except any that an order of spins or orbitals brings, so the crystal may be unstable against one.", "The crystal's relaxation moved far from the starting structure.", "Its volume ends 9% smaller than in the measured structure from which it began. The calculation leaves out thermal and zero-point expansion.", "The strongest bonds, judged by their lengths, form separate C₁₈H₁₂ON₂Cl₂ and H₂O groups, and the shortest contact between those is H–O at 1.74 Å. Between atoms other than H it is O–O at 2.71 Å.", "No moments survive from a start with parallel spins.", "The band gap is indirect, from a point near k = (0.39, 0.14, −0.32) to the zone-boundary point k = (0.5, −0.5, 0). The least direct gap lies at the zone-boundary point k = (0.5, −0.5, 0). Here k is in the reciprocal axes of the conventional cell."]}, "run_times": {"relaxation_and_ground_state": ["The learned potential PET-MAD, first guess at the structure, which DFT may not use (76 atoms): 65 s on 4 vCPUs (AMD EPYC).", "r²SCAN+rVV10 single point, 2 runs (76 atoms, 12 k-points, spin-polarised): 33 to 43 s each on 16 vCPUs (Intel Xeon).", "r²SCAN+rVV10 relaxation, 5 runs (76 atoms): from 25 s (12 k-points, 2 steps) to 81 s (60 k-points, 2 steps) on 16 vCPUs (Intel Xeon), summing to 4.6 min.", "r²SCAN+rVV10 single point with band energies, 2 runs (76 atoms, 16 k-points): 39 s (bands at 22 k-points) and 48 s (bands at 70 k-points) on 16 vCPUs (Intel Xeon).", "Together these used 2.0 vCPU-hours."]}}